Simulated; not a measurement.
{"formula": "C20H30Li2N2O12", "space_group": "P-1", "property": "Bader charges", "method": {"name": "r²SCAN+rVV10, with Bader's analysis of the density", "program": "our DFT code", "known_error": "In our tests on over 100 crystals, our DFT code's and VASP's mean charges of an element differed by 0.01 e in the median, and by about 0.3 e at most, in perchlorates, where our DFT code's match a calculation with all the electrons."}, "notes": ["Sites are numbered by element in the order of the structure's list, and are given only where an element's atoms differ by 0.05 e or more.", "A Bader charge is not an oxidation state: in a salt it's usually smaller, and in an alloy it also counts how the atoms share the space.", "Our own script averages the atoms' charges, and gives any maximum of the density on a bond between two like atoms of a non-metal or metalloid to those atoms.", "The remaining notes are on the crystal's structure and ground state.", "In a crystal of molecules, the gap in r²SCAN+rVV10 was typically 35 to 45% narrower than by G₀W₀ in our tests."], "structure": {"cell": {"a": 7.371, "b": 8.11, "c": 10.412, "alpha": 99.23, "beta": 107.92, "gamma": 90.47}, "sites": [["Li", "2i", 0.2286, 0.1614, 0.4465], ["C", "2i", 0.0161, 0.4278, 0.1169], ["C", "2i", 0.0216, 0.3546, 0.2405], ["C", "2i", 0.1119, 0.4496, 0.9192], ["C", "2i", 0.133, 0.3761, 0.0345], ["C", "2i", 0.2338, 0.0558, 0.8608], ["C", "2i", 0.3028, 0.9841, 0.7563], ["C", "2i", 0.3443, 0.1815, 0.9628], ["C", "2i", 0.41, 0.8349, 0.1461], ["C", "2i", 0.4804, 0.0385, 0.7527], ["C", "2i", 0.4787, 0.7635, 0.0407], ["O", "2i", 0.0529, 0.2764, 0.5361], ["O", "2i", 0.0848, 0.586, 0.6887], ["O", "2i", 0.1291, 0.2381, 0.2714], ["O", "2i", 0.2115, 0.9235, 0.4121], ["O", "2i", 0.455, 0.5722, 0.686], ["O", "2i", 0.485, 0.2803, 0.5187], ["N", "2i", 0.2727, 0.2604, 0.0693], ["H", "2i", 0.011, 0.6718, 0.5453], ["H", "2i", 0.0793, 0.3715, 0.6114], ["H", "2i", 0.1081, 0.8595, 0.4261], ["H", "2i", 0.0937, 0.0159, 0.8623], ["H", "2i", 0.1998, 0.4118, 0.8547], ["H", "2i", 0.2382, 0.1829, 0.1273], ["H", "2i", 0.2173, 0.8862, 0.677], ["H", "2i", 0.2719, 0.7918, 0.1494], ["H", "2i", 0.319, 0.8514, 0.4303], ["H", "2i", 0.3283, 0.5833, 0.6969], ["H", "2i", 0.3954, 0.6646, 0.961], ["H", "2i", 0.4671, 0.0176, 0.3294], ["H", "2i", 0.4537, 0.3734, 0.2258], ["H", "2i", 0.4848, 0.3748, 0.5906], ["H", "2i", 0.4914, 0.6689, 0.555]], "relaxed_in": "r²SCAN+rVV10", "starting_structure": "a measured one from the Crystallography Open Database"}, "values": {"mean_charges_e": {"Li": 0.91, "C": 0.22, "O": -1.29, "N": -1.25, "H": 0.39}, "charges_of_unlike_sites_e": {"C1": -0.02, "C2": 1.7, "C3": -0.02, "C4": 0.39, "C5": -0.03, "C6": -0.03, "C7": 0.35, "C8": -0.04, "C9": -0.04, "C10": -0.03, "H1": 0.63, "H2": 0.63, "H3": 0.63, "H4": 0.07, "H5": 0.08, "H6": 0.47, "H7": 0.06, "H8": 0.06, "H9": 0.63, "H10": 0.63, "H11": 0.05, "H12": 0.05, "H13": 0.62, "H14": 0.64, "H15": 0.63}, "mean_basin_volumes_Å3": {"Li": 3.1, "C": 10.3, "O": 18.5, "N": 12.2, "H": 3.8}}, "ground_state": {"method": "r²SCAN+rVV10", "program": "our DFT code", "energy_above_hull_meV_per_atom": 109, "magnetic_order": "none"}, "notes_on_the_results": {"notes": ["The basins leave out 2% of the cell, where the density is under 0.001 electrons per bohr³.", "The remaining notes are on the crystal's structure and ground state.", "Its volume ends 5% smaller than in the measured structure from which it began. The calculation leaves out thermal and zero-point expansion."]}, "run_times": {"this_property": ["Our DFT code, r²SCAN+rVV10 single point with Bader charges (66 atoms, 75 k-points): 57 s on 16 vCPUs (Intel Xeon)."]}}